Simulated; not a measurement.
{"formula": "NiP3O9", "space_group": "Pbcm", "property": "magnetic ground state among collinear orders", "method": {"name": "r²SCAN+U (U = 2.4 eV on Ni)", "program": "dft", "known_error": "On oxides and halides with a U in our tests, it told rightly whether a magnet has a net moment or is an antiferromagnet in 158 of 184, missed measured ordered moments by 0.3 μB on average, and gave an order to 10 of 11 that really have none. Its competing phases and elements may have used any of our builds. Put on one zero, their energies agreed within 0.13 meV per atom in nine of ten, but about one magnetic run in fifty ended in another state."}, "notes": ["The moments are spins alone, and a site's is that within a sphere whose radius is about 0.4 of its atom's shortest bond.", "A label such as O3 counts that element's sites, in the structure's order.", "In our tests on oxides, the gap in r²SCAN with a U missed measured ones by 0.5 eV on average, and was about as often too wide as too narrow."], "caution": "Some of these results are doubtful; see the notes after them.", "structure": {"cell": {"a": 4.932, "b": 11.71, "c": 12.825}, "sites": [["Ni", "4a", 0, 0, 0], ["P", "4c", 0.2241, 0.25, 0], ["P", "8e", 0.5089, 0.5832, 0.1334], ["O", "4d", 0.3936, 0.1004, 0.25], ["O", "8e", 0.0662, 0.152, 0.5437], ["O", "8e", 0.2142, 0.5605, 0.1283], ["O", "8e", 0.3113, 0.5053, 0.5829], ["O", "8e", 0.4242, 0.2073, 0.0884]], "relaxed_in": "r²SCAN+U (U = 2.4 eV on Ni)", "starting_structure": "a calculated one from the Alexandria database"}, "values": {"magnetic_order": "antiferromagnetic", "kind_of_order_is_decided_in_this_method": true, "net_moment_μB_per_formula_unit": 0.0, "site_moments_μB": {"Ni": [1.07, -1.07], "O3": [0.06, -0.06], "O4": [0.05, -0.05]}, "list_of_orders": [{"order": "the ground state's order (spins opposed in all of the Ni–Ni pairs at 4.93 Å, all at 5.86 Å and none at 6.41 Å)", "energy_meV_per_magnetic_atom": -4.2}, {"order": "spins opposed in all of the Ni–Ni pairs at 4.93 Å, all at 5.86 Å and half at 6.41 Å", "energy_meV_per_magnetic_atom": -4.1}, {"order": "spins opposed in all of the Ni–Ni pairs at 4.93 Å, all at 5.86 Å and all at 6.41 Å", "energy_meV_per_magnetic_atom": -4.0}, {"order": "spins opposed in all of the Ni–Ni pairs at 4.93 Å, half at 5.86 Å and none at 6.41 Å", "energy_meV_per_magnetic_atom": -4.0}, {"order": "parallel spins", "energy_meV_per_magnetic_atom": 0}]}, "ground_state": {"method": "r²SCAN+U", "program": "dft", "energy_above_hull_meV_per_atom": 56}, "notes_on_the_results": {"notes": ["By their coarse meshes of k-points, the list's energies can be several meV off.", "In a separate calculation of its elastic constants at 0 K, a strain lowered the structure's energy, so it came out mechanically unstable. These values are for it undistorted.", "Spins are opposed in all of the Ni–Ni pairs at 4.93 Å and in all at 5.86 Å. The spins form alternating (120) layers, 3.8 Å apart.", "This is the lowest state found from 19 collinear starts. The list's distances and energies, per Ni, are from rougher runs with fewer k-points, on the structure relaxed from parallel spins. With the full k-points, and relaxed only where that promised a gain, this state lies 4.2 meV per Ni below parallel spins. Relaxing this order promised next to no gain, so its structure is the one to which the parallel start relaxed. The list leaves out further states, from −3.9 up.", "The electrons with a U may settle in several states, and this is the lowest that a search found in this cell. A run that starts from free atoms' orbitals, with high parallel spins, ends instead in another insulating state with moments of 2.1 μB. That lies 4 meV per atom above the lowest state that a search of the orbitals finds, with both on a starting guess that a learned potential had relaxed and DFT hadn't."]}}